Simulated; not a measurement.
{"formula": "Cd4TeSe3", "space_group": "R3m", "property": "point defect", "of": {"defect": "F on Te's site"}, "method": {"name": "HSE06 supercell at one k-point, with the atoms held where r²SCAN+rVV10 left them after a search in PBEsol, and corrected for its size", "program": "VASP 6.6.1, with our DFT code for the band gap and the permittivities, and pydefect 0.10.1 for the correction", "known_error": "Twenty donors' levels were 0.13 eV from measured ones on average, but the eight deeper than 0.1 eV were 0.3 off and the worst 1.2."}, "notes": ["Charges from +1 to −1 were calculated, in a supercell of 56 atoms whose images lie 11.6 Å apart. There, at one mean-value k-point, away from Γ, VASP relaxed nine defect structures with PBEsol, and then, with r²SCAN+rVV10, the best at each charge that the defect held. A relaxation stops, often at its first step in the second functional, once it is predicted to gain under 4 meV more in the first or 8 meV in the second, and that gain is counted. One that runs out of steps may have up to 50 meV left. The size correction (after Kumagai and Oba) uses a static permittivity of 9.8 to 10.0 by axis, from our DFT code's perturbation theory with r²SCAN. That functional gives this crystal a direct gap of only 0.53 eV, so the permittivity is a rough one, from a coarse k-mesh that avoids the points of high symmetry.", "Only the nearest neighbours are listed, so longer bonds may be left out.", "A shallow level's depth isn't the hybrid's own, since the model takes its mass and permittivity from the study in r²SCAN.", "The remaining notes are on the crystal's structure and ground state.", "The ground state's two gaps alone don't show whether spin–orbit coupling has inverted the bands.", "With spin–orbit coupling a gap in r²SCAN+rVV10 is usually too narrow, unless the bands are inverted, so it needn't be nearer the real one than the gap without."], "caution": "The crystal's structure or ground state is in some doubt; see the notes after the results.", "values": {"host_band_gap_eV": 0.92, "stable_charges": [1, 0], "transition_levels": [{"charges": "+1/0", "above_valence_band_eV": 0.9, "below_conduction_band_eV": 0.01, "kind": "shallow donor"}]}, "structure": {"cell": {"a": 4.388, "c": 42.991}, "sites": [["Cd", "3a", 0, 0, 0], ["Cd", "3a", 0, 0, 0.2419], ["Cd", "3a", 0, 0, 0.4943], ["Cd", "3a", 0, 0, 0.747], ["Te", "3a", 0, 0, 0.3074], ["Se", "3a", 0, 0, 0.0612], ["Se", "3a", 0, 0, 0.5559], ["Se", "3a", 0, 0, 0.8085]], "relaxed_in": "r²SCAN+rVV10", "starting_structure": "a calculated one from the Alexandria database"}, "ground_state": {"method": "r²SCAN+rVV10", "program": "our DFT code", "energy_above_hull_meV_per_atom": 14, "magnetic_order": "none"}, "notes_on_the_results": {"notes": ["VASP then ran HSE06 on four of the defect's structures and on the perfect cell, with the atoms held. Those are the states that were stable in r²SCAN or might become so, and the hybrid hasn't tested any other charge. The valence-band top is the perfect cell's highest level, moved by r²SCAN's step from its k-point to the true top, and the gap of 0.9 eV is HSE06's by our DFT code. These values leave out spin–orbit coupling, which narrows the ground state's gap by 0.26 eV.", "As the Fermi level rises through the gap, the defect's charge goes from +1 to 0. (+1/0) is shallow: no deeper state of its electron was found, and a hydrogen-like model with a calculated band mass of 0.11 free-electron masses binds it by roughly 0.015 eV. No negative state was found to be stable in the gap (though the crossing (+1/−1) lies only 0.27 eV inside the conduction band).", "Counting from the valence-band top, the study from r²SCAN+rVV10's energies, in the same gap, has (+1/0) shallow, about 0.015 eV from the conduction-band bottom by a hydrogen-like model.", "At a charge of +1, it has 3 Cd at 2.33 Å, where Te had 4 Cd at 2.77 to 2.82 Å (of which 1 Cd is now 4.25 Å away), and lies 0.8 Å off the site.", "The remaining notes are on the crystal's structure and ground state.", "Another structure of this formula, one from the Materials Project in space group Pmm2, lies 6 meV per atom below the crystal.", "In r²SCAN+rVV10, a gap as narrow as this crystal's is often half the real one, or less."]}, "run_times": {"this_property": ["Our DFT code, r²SCAN single point, 2 runs (8 atoms): 10 s (49 k-points) and 12 s (196 k-points) on 4 vCPUs (AMD EPYC).", "Our DFT code, r²SCAN single point with band energies, 3 runs (8 atoms): from 11 s (100 k-points, bands at 4 k-points) to 22 s (98 k-points, bands at 59 k-points) on 4 vCPUs (AMD EPYC), summing to 45 s.", "Our DFT code, HSE06 single point (8 atoms, 100 k-points): 40 min on 16 vCPUs (AMD EPYC).", "Our DFT code, r²SCAN DFPT permittivity and Born charges with their ground state (8 atoms, 49 k-points): 7.3 min on 4 vCPUs (AMD EPYC).", "Our DFT code, r²SCAN DFPT Γ-point phonons with their ground state (8 atoms, 49 k-points): 9.7 min on 16 vCPUs (AMD EPYC).", "pydefect, finite-size charge corrections, 10 runs: 2 to 3 s each on 4 vCPUs, summing to 22 s.", "Its runs, timed or not, include those on the perfect crystal, and the semilocal search for the defect's structures."]}}